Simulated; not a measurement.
{"material": "amorphous SiO₂/largely crystalline HfO₂ with an oxide layer of 75% Sr and 25% Zr", "family": "dipole layers between amorphous silica and largely crystalline hafnia", "design": {"dopant": "Sr", "codopant": "Zr", "share": 25}, "added_cations_1e14_per_cm2": {"Sr": 5.44, "Zr": 1.81}, "method": "Learned potentials made this structure. NEP89 quenched the two films, and PET-MAD relaxed them, and then, with every mass set to 25 u, melted the middle of the stack at 5000 K, held it at 3200 K for 4.5 ps, cooled it to 1400 K in 9 ps and then to 100 K, and relaxed it. r²SCAN at 500 eV (PAW, Γ point, dipole correction) then relaxed it for up to 12 steps, towards 0.12 eV/Å. Atoms tagged 0 stayed where the potentials put them, and those tagged 2 moved as one body. The undoped stacks' and crystalline oxides' values were calculated beforehand in the DFT code, with the same PAW files. A threshold shift is the vacuum step of a blank, which is the same stack with a layer of HfO₂, less this stack's.", "check_against_measurements": "This method missed its check: for six elements, differences between mean shifts were 0.32 V off, where 0.25 was allowed and predicting no change gives 0.44. That supports a large change's direction, and not its size. The other quantities are unchecked. Measured with Sr alone, in other stacks: the most negative of five caps of unknown dose (Kirsch et al., Applied Physics Letters, 2008), whose shifts were 0.25 to 0.6 V in size (Sivasubramani et al., VLSI Symposium 2007). No measured shift was compared for Zr.", "limits": "There is no silicon channel, gate metal or fixed charge, and the layer was put at the interface by hand. The potentials have no explicit long-range electrostatics. PET-MAD's energies favour large dipoles more than r²SCAN's do, so it probably exaggerates differences between layers. The slab's free faces can set its gap. The melt's height is fixed by an assumed volume for each oxide, which the added thickness mostly repeats.", "note": "This is one small glass. Its step scatters from glass to glass by 0.6 to 1.2 V, depending on the layer, so only the mean of many is a prediction. A state's shares are as the DFT code divides it among the atoms, and another division would give other shares.", "zero_of_the_shifts": "The blank only adds HfO₂ to HfO₂, which should shift nothing, yet its vacuum step lies 0.26 ± 0.05 V from that of the stack with no layer, for an unknown cause. So the zero of these shifts is unsure by about that much, and those from the blank were mostly more negative than the measured ones.", "threshold_shift_of_all_cells_V": {"mean": -1.057, "standard_error": 0.075, "cells": 128, "mean_from_the_stack_with_no_layer": -0.793}, "r2SCAN": {"vacuum_step_hafnia_less_silica_eV": -0.554, "slab_gap_eV": 4.491, "highest_filled_state_shares": {"O": 0.95, "Si": 0.02, "Hf": 0.01, "Sr": 0.02, "Zr": 0.01}, "lowest_empty_state_shares": {"O": 0.59, "Si": 0.17, "Hf": 0.1, "Sr": 0.08, "Zr": 0.06}, "threshold_shift_V": -0.242, "largest_force_left_eV_per_angstrom": 0.422, "dopants": {"Sr": {"effective_coordination_number": 5.2, "oxygen_bond_angstrom": 2.531, "share_of_its_oxygens_on_Si": 0.52, "share_of_its_oxygens_on_Hf": 0.52}, "Zr": {"effective_coordination_number": 5.47, "oxygen_bond_angstrom": 2.084, "share_of_its_oxygens_on_Si": 0.0, "share_of_its_oxygens_on_Hf": 0.91}}, "Si_O_Si_bridges": 43, "oxygens_on_one_Si": 10, "O_O_bonds": 0}, "structure_from_the_learned_potentials": {"cell_angstrom": [10.5, 10.5, 29.0], "elements": "O Si O O Si O O O Si O O O Si Si O O Si O O Si Si Si O O O O O O O Si Si O O Si O Si Si O Si O O O O O O O Si O O Si O Si O Si O Si O O O Si O O O Si O O Si Si O O O O O O Hf O O Hf O Hf O Hf O O Hf O O O O O O Hf O O Hf Hf O O Hf O Hf O O O O O O Hf Hf Hf O Hf O Hf Hf O Hf O O O O Hf O O O Hf Hf O O Hf O O O Hf O O Hf O O O Hf O O O O O Sr O Sr O Zr Sr Sr Zr Sr O Sr O O O O O", "tags": "111010011110011110000000011011011100110100001000111110100110100100001011222122221211212122112121111122112111112221121122112212211222121112221221111111111111111111", "positions_angstrom": [[7.661, 7.827, 10.621], [7.49, 7.785, 12.255], [5.916, 6.091, 9.268], [5.727, 4.44, 7.416], [5.089, 8.922, 11.32], [9.86, 3.636, 6.016], [4.069, 10.345, 7.755], [6.247, 10.029, 10.981], [0.574, 9.71, 10.562], [6.977, 3.923, 9.856], [5.164, 4.462, 14.695], [3.89, 1.062, 5.412], [5.192, 7.603, 6.2], [6.151, 1.129, 10.821], [10.098, 5.441, 13.577], [3.06, 6.15, 9.423], [1.51, 6.786, 9.486], [2.062, 2.992, 5.765], [9.553, 6.292, 6.174], [6.739, 4.906, 8.574], [4.602, 10.347, 6.21], [10.162, 10.208, 6.642], [0.714, 2.523, 7.952], [4.682, 3.587, 5.328], [3.867, 2.398, 7.671], [5.817, 8.009, 12.476], [0.844, 9.603, 12.121], [0.279, 1.008, 5.845], [9.191, 2.57, 9.491], [8.481, 8.631, 9.484], [3.622, 2.554, 6.051], [3.593, 5.83, 16.21], [2.534, 1.56, 12.656], [6.652, 4.613, 15.319], [6.201, 0.14, 6.377], [4.479, 6.776, 9.044], [3.523, 4.769, 14.96], [0.636, 0.899, 10.238], [4.22, 1.172, 8.697], [3.277, 1.033, 10.024], [7.399, 4.626, 5.44], [4.439, 8.884, 5.502], [8.222, 4.952, 7.887], [5.248, 6.187, 5.406], [5.727, 1.429, 9.28], [1.017, 6.368, 7.882], [5.783, 4.693, 5.823], [9.318, 7.638, 8.51], [0.903, 6.105, 10.796], [8.665, 5.034, 13.007], [1.35, 8.487, 9.691], [3.561, 0.873, 11.647], [8.286, 8.72, 13.268], [8.778, 4.847, 6.34], [3.846, 9.778, 11.944], [7.301, 9.563, 6.88], [8.658, 9.953, 6.101], [7.552, 1.796, 11.296], [0.006, 7.781, 16.41], [10.303, 7.266, 7.266], [4.994, 1.653, 11.823], [10.142, 0.188, 8.196], [4.367, 7.405, 7.571], [8.167, 3.142, 10.587], [7.586, 9.566, 8.482], [0.325, 8.695, 6.612], [10.347, 1.604, 8.964], [0.586, 2.57, 6.337], [8.929, 3.982, 11.738], [6.732, 8.081, 6.477], [9.449, 9.53, 10.396], [4.606, 8.066, 10.075], [8.785, 9.328, 21.658], [5.286, 6.606, 21.857], [1.787, 8.08, 23.242], [7.253, 2.737, 19.454], [3.528, 1.684, 23.666], [0.032, 0.243, 22.136], [5.279, 4.076, 21.66], [0.033, 5.492, 22.143], [1.674, 5.258, 18.031], [5.288, 8.079, 23.247], [0.053, 2.726, 19.942], [3.543, 2.67, 19.588], [7.034, 0.242, 22.144], [6.951, 10.051, 19.954], [7.032, 1.681, 23.672], [7.205, 5.327, 19.911], [0.036, 9.375, 23.61], [1.784, 6.605, 21.855], [2.66, 8.437, 14.781], [8.911, 3.976, 19.501], [1.782, 1.356, 21.85], [2.899, 0.634, 16.035], [8.78, 2.828, 23.247], [1.877, 9.026, 19.596], [3.487, 10.482, 19.956], [6.842, 6.152, 15.897], [7.358, 1.786, 17.336], [5.277, 4.964, 18.123], [1.78, 2.828, 23.244], [7.039, 9.375, 23.62], [3.54, 7.868, 19.854], [0.037, 5.29, 20.007], [3.535, 6.936, 23.666], [5.352, 2.091, 17.888], [1.671, 2.436, 17.918], [5.37, 3.554, 19.494], [1.872, 1.573, 14.589], [3.614, 6.334, 18.296], [0.032, 1.681, 23.668], [3.534, 5.492, 22.141], [8.785, 6.606, 21.856], [0.09, 1.319, 18.508], [1.81, 3.847, 19.519], [8.783, 1.359, 21.854], [0.17, 6.649, 18.126], [1.568, 10.334, 18.066], [3.538, 9.378, 23.618], [0.037, 6.933, 23.671], [0.212, 2.498, 14.057], [8.793, 9.298, 19.531], [5.291, 9.326, 21.661], [5.284, 1.355, 21.858], [8.127, 7.893, 18.256], [8.787, 8.079, 23.244], [7.033, 5.491, 22.145], [0.05, 8.026, 19.557], [5.44, 7.484, 18.222], [3.533, 0.242, 22.14], [7.023, 4.124, 23.621], [1.79, 9.327, 21.657], [2.106, 7.792, 17.86], [5.28, 2.83, 23.246], [8.894, 0.129, 18.024], [0.018, 10.497, 20.078], [5.122, 9.146, 19.449], [8.774, 4.078, 21.663], [7.037, 6.932, 23.672], [1.78, 4.077, 21.661], [7.011, 6.188, 18.025], [0.025, 4.124, 23.617], [3.529, 4.127, 23.618], [7.154, 3.633, 16.486], [7.65, 0.819, 15.704], [0.467, 10.462, 15.094], [9.882, 3.998, 15.779], [2.958, 5.57, 13.656], [1.339, 4.112, 12.324], [7.81, 4.263, 14.17], [1.638, 9.2, 16.193], [9.392, 0.481, 13.187], [1.18, 7.416, 13.115], [3.531, 1.147, 17.997], [4.752, 7.472, 14.783], [3.452, 5.195, 19.984], [8.51, 9.095, 15.973], [2.68, 3.387, 15.095], [9.03, 5.368, 17.853], [9.249, 2.676, 17.735], [7.678, 6.21, 12.558], [4.688, 10.0, 17.755]]}, "structure_after_r2SCAN": {"cell_angstrom": [10.5, 10.5, 29.0], "elements": "O Si O O Si O O O Si O O O Si Si O O Si O O Si Si Si O O O O O O O Si Si O O Si O Si Si O Si O O O O O O O Si O O Si O Si O Si O Si O O O Si O O O Si O O Si Si O O O O O O Hf O O Hf O Hf O Hf O O Hf O O O O O O Hf O O Hf Hf O O Hf O Hf O O O O O O Hf Hf Hf O Hf O Hf Hf O Hf O O O O Hf O O O Hf Hf O O Hf O O O Hf O O Hf O O O Hf O O O O O Sr O Sr O Zr Sr Sr Zr Sr O Sr O O O O O", "tags": "111010011110011110000000011011011100110100001000111110100110100100001011222122221211212122112121111122112111112221121122112212211222121112221221111111111111111111", "positions_angstrom": [[7.614, 7.768, 10.512], [7.464, 7.575, 12.124], [5.919, 6.095, 9.249], [5.727, 4.44, 7.416], [5.108, 8.87, 11.34], [9.86, 3.636, 6.016], [4.069, 10.345, 7.755], [6.271, 9.97, 10.99], [0.535, 9.69, 10.626], [6.911, 3.871, 9.808], [5.12, 4.154, 14.102], [3.89, 1.062, 5.412], [5.192, 7.603, 6.2], [6.15, 1.063, 10.814], [10.048, 5.254, 13.335], [3.061, 6.141, 9.41], [1.501, 6.734, 9.452], [2.062, 2.992, 5.765], [9.553, 6.292, 6.174], [6.739, 4.906, 8.574], [4.602, 10.347, 6.21], [10.162, 10.208, 6.642], [0.714, 2.523, 7.952], [4.682, 3.587, 5.328], [3.867, 2.398, 7.671], [5.847, 7.925, 12.466], [0.765, 9.56, 12.18], [0.279, 1.008, 5.845], [9.034, 2.443, 9.238], [8.47, 8.623, 9.465], [3.622, 2.554, 6.051], [3.676, 5.694, 15.634], [2.531, 1.47, 12.651], [6.583, 4.254, 14.763], [6.201, 0.14, 6.377], [4.479, 6.776, 9.044], [3.54, 4.585, 14.432], [0.586, 0.929, 10.277], [4.22, 1.172, 8.697], [3.282, 1.027, 10.031], [7.399, 4.626, 5.44], [4.439, 8.884, 5.502], [8.222, 4.952, 7.887], [5.248, 6.187, 5.406], [5.73, 1.379, 9.272], [1.017, 6.368, 7.882], [5.783, 4.693, 5.823], [9.318, 7.638, 8.51], [0.814, 5.906, 10.609], [8.662, 4.839, 12.69], [1.315, 8.426, 9.784], [3.579, 0.82, 11.665], [8.402, 8.392, 13.099], [8.778, 4.847, 6.34], [3.868, 9.726, 11.951], [7.301, 9.563, 6.88], [8.658, 9.953, 6.101], [7.562, 1.739, 11.223], [-0.168, 7.28, 15.944], [10.303, 7.266, 7.266], [5.016, 1.592, 11.828], [10.142, 0.188, 8.196], [4.367, 7.405, 7.571], [8.128, 3.035, 10.415], [7.586, 9.566, 8.482], [0.325, 8.695, 6.612], [10.347, 1.604, 8.964], [0.586, 2.57, 6.337], [9.068, 3.886, 11.401], [6.732, 8.081, 6.477], [9.421, 9.52, 10.392], [4.604, 8.048, 10.081], [8.746, 8.656, 21.031], [5.246, 5.933, 21.23], [1.747, 7.407, 22.616], [7.199, 2.114, 18.799], [3.488, 1.011, 23.04], [-0.007, -0.429, 21.51], [5.239, 3.404, 21.033], [-0.007, 4.82, 21.516], [1.606, 4.69, 17.382], [5.248, 7.406, 22.62], [0.049, 2.077, 19.117], [3.435, 2.031, 18.905], [6.994, -0.431, 21.517], [6.904, 9.464, 19.386], [6.992, 1.009, 23.045], [7.098, 4.631, 19.321], [-0.004, 8.702, 22.983], [1.744, 5.932, 21.228], [2.49, 8.026, 14.434], [8.865, 3.298, 18.871], [1.743, 0.683, 21.224], [3.055, 0.066, 15.443], [8.74, 2.156, 22.621], [1.852, 8.436, 19.023], [3.534, 9.834, 19.341], [6.844, 5.766, 15.388], [7.284, 1.307, 16.649], [5.168, 4.38, 17.527], [1.74, 2.155, 22.617], [6.999, 8.702, 22.993], [3.512, 7.246, 19.244], [0.009, 4.652, 19.385], [3.496, 6.263, 23.04], [5.311, 1.513, 17.281], [1.617, 1.866, 16.991], [5.301, 2.948, 18.875], [1.874, 1.472, 14.63], [3.554, 5.76, 17.716], [-0.008, 1.008, 23.041], [3.494, 4.82, 21.515], [8.745, 5.933, 21.229], [0.017, 0.662, 17.602], [1.75, 3.208, 18.822], [8.743, 0.686, 21.227], [0.089, 6.074, 17.669], [1.684, 9.79, 17.546], [3.498, 8.705, 22.991], [-0.003, 6.26, 23.044], [0.195, 2.204, 13.798], [8.754, 8.748, 18.944], [5.251, 8.654, 21.035], [5.244, 0.682, 21.231], [8.057, 7.263, 17.806], [8.747, 7.406, 22.617], [6.993, 4.818, 21.518], [0.008, 7.441, 19.065], [5.41, 6.897, 17.632], [3.493, -0.431, 21.514], [6.984, 3.451, 22.994], [1.75, 8.654, 21.03], [1.975, 7.228, 17.32], [5.24, 2.157, 22.619], [8.721, -0.435, 17.416], [-0.02, 9.933, 19.373], [5.126, 8.52, 18.873], [8.734, 3.406, 21.036], [6.998, 6.259, 23.045], [1.74, 3.404, 21.034], [6.95, 5.554, 17.47], [-0.014, 3.451, 22.99], [3.489, 3.454, 22.991], [6.989, 3.207, 15.932], [7.427, 0.211, 15.07], [0.287, 10.397, 15.382], [10.002, 3.79, 15.35], [2.754, 5.145, 13.143], [1.236, 3.689, 11.941], [7.79, 3.894, 13.682], [1.359, 8.69, 15.776], [9.222, 0.33, 13.215], [1.158, 7.074, 12.724], [3.546, 0.513, 17.381], [4.724, 7.945, 15.084], [3.38, 4.536, 19.363], [8.242, 8.418, 15.534], [2.754, 3.226, 14.9], [8.956, 4.803, 17.343], [9.167, 2.135, 17.012], [7.623, 5.977, 12.263], [4.768, 9.347, 17.101]]}, "run_times": ["melt and quench of 2 cells with the learned potential PET-MAD, 64 runs (162 atoms): 3,407 to 6,170 s each on 4 vCPUs (AMD EPYC).", "r²SCAN relaxation, 128 runs (162 atoms): 111 to 1,262 s each on 16 vCPUs (AMD EPYC, Intel Xeon).", "HSE06 single point, 4 runs (162 atoms): 439 to 702 s each on 16 vCPUs (AMD EPYC)."]}